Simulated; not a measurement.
{"formula": "Ca3CrN4", "space_group": "Pmn2_1", "property": "spin–orbit splittings at the band edges", "method": {"name": "r²SCAN with spin–orbit coupling", "program": "dft", "known_error": "In our tests on 11 semiconductors with no atom heavier than tellurium, r²SCAN's split-off energies were typically 5% under the measured ones (in Carrier and Wei, arXiv:cond-mat/0403409), while its gaps are usually too narrow, and its spin splittings have had only one test against measurement (Sakano et al., arXiv:1205.3005)."}, "notes": ["The bands, and so the gap, were made self-consistent with spin–orbit coupling, with no atom moved.", "Coordinates of k are in the reciprocal axes of the conventional cell.", "The remaining notes are on the crystal's structure and ground state.", "The gap in r²SCAN is typically 20 to 30% too narrow, by our tests."], "structure": {"cell": {"a": 7.447, "b": 6.472, "c": 5.135}, "sites": [["Ca", "2a", 0, 0.141, 0], ["Ca", "4b", 0.2423, 0.3265, 0.4999], ["Cr", "2a", 0, 0.8202, 0.4475], ["N", "2a", 0, 0.0871, 0.5213], ["N", "2a", 0, 0.8135, 0.1182], ["N", "4b", 0.2023, 0.6924, 0.5313]], "relaxed_in": "r²SCAN", "starting_structure": "a guess, made by putting other elements into a known structure and scaling its cell"}, "values": {"r²SCAN_gap_without_the_coupling_eV": 1.98, "r²SCAN_gap_with_the_coupling_eV": 1.98, "valence_top_at": "near k = (0, 0.42, 0)", "conduction_bottom_at": "near k = (0, 0.5, 0.33)", "valence_spin_splitting_meV": 4, "valence_spin_splitting_coefficient_α_eV_Å": "under 0.05", "conduction_spin_splitting_meV": 0}, "ground_state": {"method": "r²SCAN", "program": "dft", "energy_above_hull_meV_per_atom": 110, "magnetic_order": "none"}, "notes_on_the_results": {"notes": ["Without the coupling, neither edge is a threefold level that lies clear of the other bands, so no split-off energy is given.", "Spins at the valence edge: the band's two branches lie 4.0 meV apart. The edge lies 0.081 Å⁻¹ from the zone-boundary point k = (0, 0.5, 0), where time reversal makes them meet, and 1.5 meV higher than the band there. Near that point they have no splitting that is linear in k, or one with a coefficient under 0.05 eV Å. The fit gives about 0.030, which is too small to be resolved here.", "Spins at the conduction edge: the band's two branches lie within 1 meV of each other. The edge is a valley away from the k-points at which time reversal makes them meet, so it has no linear coefficient.", "The remaining notes are on the crystal's structure and ground state.", "The crystal lies 110 meV per atom above another structure of this formula, one built by analogy with a form of Sr₃CrN₄, in space group Pbca."]}, "run_times": {"this_property": ["r²SCAN+SOC single point with band energies (16 atoms, 54 k-points, with a search for the band edges over many further k-points): 42 s on 16 vCPUs (AMD EPYC)."]}}